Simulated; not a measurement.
{"formula": "Y5Ru2O12", "space_group": "C2/m", "property": "surface energy and band edges", "of": {"face": "(0 0 1)", "terminations": ["YO2, with 2 O at 0.70 Å beneath it as cut", "Y, with 2 O at 0.46 Å beneath it as cut"]}, "method": {"name": "r²SCAN on a slab", "program": "dft"}, "notes": ["The cut breaks 16.8 Y–O (2.25 to 2.40 Å) bonds per nm², for the two new faces together.", "The slab's two sides differ, so its energy and stress are their means, and any pair of numbers is in the order of the terminations.", "The slab is bare and stoichiometric. A learned potential (PET-OMat) chose its cut.", "The remaining notes are on the crystal's structure and ground state.", "r²SCAN can choose the wrong magnetic order, or give one to a crystal that really has none."], "caution": "Some of these results are doubtful; see the notes after them.", "values": {"mean_surface_energy_J_per_m2": null, "ionisation_energy_eV": null, "electron_affinity_eV": null}, "structure": {"cell": {"a": 12.305, "b": 5.788, "c": 7.322, "beta": 107.5}, "sites": [["Y", "2a", 0, 0, 0], ["Y", "4i", 0.303, 0, 0.1401], ["Y", "4i", 0.3103, 0, 0.6714], ["Ru", "4h", 0, 0.2357, 0.5], ["O", "4i", -0.0001, 0, 0.3069], ["O", "4i", 0.4994, 0, 0.3182], ["O", "8j", 0.1534, 0.2509, 0.0746], ["O", "8j", 0.1637, 0.2581, 0.5825]], "relaxed_in": "r²SCAN", "starting_structure": "a calculated one from the Open Quantum Materials Database", "slab": {"atoms": 114, "thickness_A": 21.0, "surface_cell": {"a": 6.8, "b": 10.64, "gamma": 100.1}}}, "ground_state": {"method": "r²SCAN", "program": "dft", "energy_above_hull_meV_per_atom": 0, "magnetic_order": "antiferromagnetic"}, "notes_on_the_results": {"notes": ["As cut, the slab has an electric field inside, from a polar cut or from charge that passes between its sides, and it wasn't relaxed. Another termination of this face needn't have one. Such a field tilts a slab's levels, and makes its energy depend on its thickness. So its figures are unreliable, and none is given as a value.", "The remaining notes are on the crystal's structure and ground state.", "Without a U, the gap in r²SCAN of a compound with moments on an open d shell can be several times too narrow.", "The ground state leaves out spin–orbit coupling, which is strong on Ru, and can change or remove the moments, and with them the order and any gap."], "on_the_method": {"known_error": "None applies, since it gives no value."}}, "run_times": {"this_property": ["The learned potential PET-OMat, first guess at the structure, which DFT may not use (38 atoms): 14 s on 4 vCPUs (AMD EPYC).", "The learned potential PET-OMat, screening and relaxations of candidate slabs, 4 runs: from 1.7 min (at most 96 atoms, 1 face) to 16 min (at most 200 atoms, 8 faces) on 16 vCPUs (AMD EPYC), summing to 27 min.", "r²SCAN relaxation in a fixed cell, 7 runs (spin-polarised, cell with vacuum): from 71 s (76 atoms, 6 k-points, 5 steps) to 9.2 min (114 atoms, 24 k-points, 6 steps) on 16 vCPUs (AMD EPYC), summing to 26 min.", "r²SCAN single point, 14 runs (spin-polarised): from 16 s (38 atoms, 24 k-points) to 10 min (114 atoms, 48 k-points, cell with vacuum) on 16 vCPUs (AMD EPYC), summing to 37 min.", "r²SCAN single point (114 atoms, 48 k-points, spin-polarised, cell with vacuum): 29 min on 32 vCPUs (AMD EPYC).", "r²SCAN single point with band energies, 3 runs (spin-polarised): from 15 s (38 atoms, 18 k-points, bands at 1 k-point) to 7.7 min (114 atoms, 15 k-points, bands at 17 k-points, cell with vacuum) on 16 vCPUs (AMD EPYC), summing to 11 min.", "HSE06 single point with band energies (38 atoms, 18 k-points, bands at 5 k-points, spin-polarised): 87 s on 32 vCPUs (AMD EPYC).", "HSE06 single point, 2 runs (76 atoms, spin-polarised, cell with vacuum): 61 min (6 k-points) and 70 min (4 k-points) on 32 vCPUs (AMD EPYC).", "HSE06 single point, unfinished (76 atoms, 6 k-points, spin-polarised, cell with vacuum): 5.0 h on 32 vCPUs (AMD EPYC).", "Together these used 273 vCPU-hours.", "These runs were for 4 cuts of its faces together."]}}